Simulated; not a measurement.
{"formula": "YPdP", "space_group": "Pnma", "property": "Bader charges", "method": {"name": "r²SCAN, with Bader's analysis of the density", "program": "our DFT code", "known_error": "In our tests on over 100 crystals, our DFT code's and VASP's mean charges of an element differed by 0.01 e in the median, and by about 0.3 e at most, in perchlorates, where our DFT code's match a calculation with all the electrons."}, "notes": ["A Bader charge is not an oxidation state: in a salt it's usually smaller, and in an alloy it also counts how the atoms share the space.", "Our own script averages the atoms' charges, and gives any maximum of the density on a bond between two like atoms of a non-metal or metalloid to those atoms.", "Electrons between the atoms, as in an electride, count as an atom's unless the density has a maximum there."], "caution": "The crystal's structure or ground state is in some doubt; see the notes after the results.", "structure": {"cell": {"a": 6.951, "b": 4.009, "c": 7.73}, "sites": [["Y", "4c", 0.0297, 0.25, 0.1893], ["Pd", "4c", 0.1509, 0.25, 0.5613], ["P", "4c", 0.2509, 0.25, 0.8786]], "relaxed_in": "r²SCAN", "starting_structure": "a calculated one from the Alexandria database"}, "values": {"mean_charges_e": {"Y": 1.75, "Pd": -0.52, "P": -1.23}, "mean_basin_volumes_Å3": {"Y": 14.3, "Pd": 19.0, "P": 20.6}}, "ground_state": {"method": "r²SCAN", "program": "our DFT code", "energy_above_hull_meV_per_atom": 8, "magnetic_order": "none"}, "notes_on_the_results": {"notes": ["The remaining notes are on the crystal's structure and ground state.", "The crystal lies 8 meV per atom above another structure of this formula, one built by analogy with a form of YNiP, in space group P6_3/mmc.", "The ground state's bands, in r²SCAN, touch or overlap only slightly, and that functional can close a real gap."]}, "run_times": {"this_property": ["Our DFT code, r²SCAN single point with Bader charges (12 atoms, 384 k-points): 35 s on 4 vCPUs (AMD EPYC)."]}}